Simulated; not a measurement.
{"formula": "Ti5Pt", "space_group": "Cmmm", "property": "magnetic ground state among collinear orders", "method": {"name": "r²SCAN", "program": "dft", "known_error": "On metals with no moment on V to Ni or in an f shell in our tests, it told rightly whether a magnet has a net moment or is an antiferromagnet in 4 of 7, gave moments to 7 of 18 that have no magnetic order, and made weak magnets' moments several times too large. Its competing phases and elements may have used any of our builds. Put on one zero, their energies agreed within 0.13 meV per atom in nine of ten, but about one magnetic run in fifty ended in another state."}, "notes": ["The moments are spins alone, and a site's is that within a sphere whose radius is about 0.4 of its atom's shortest bond.", "A label such as Ti3 counts that element's sites, in the structure's order.", "The values with spin–orbit coupling rest on a further run, with no atom moved and the spins started along c. All the others leave it out."], "caution": "Some of these results are doubtful; see the notes after them.", "values": {"magnetic_order": "antiferromagnetic", "kind_of_order_is_decided_in_this_method": true, "net_moment_μB_per_formula_unit": 0.0, "site_moments_μB": {"Ti3": [1.03, -1.03]}, "with_spin_orbit": {"sizes_of_spin_moments_μB": {"Ti": {"from": 0.0, "to": 1.03}}}, "without_it_on_the_same_k_points": {"sizes_of_spin_moments_μB": {"Ti": {"from": 0.0, "to": 1.03}}}, "list_of_orders": [{"order": "the ground state's order (spins opposed in all of the Ti3–Ti3 pairs at 3.06 Å)", "energy_meV_per_magnetic_atom": -83}, {"order": "spins opposed in all of the Ti2–Ti3 pairs at 2.83 Å, all of the Ti3–Ti3 pairs at 3.06 Å and 1/3 of the Ti2–Ti2 pairs at 4.39 Å", "energy_meV_per_magnetic_atom": -56}, {"order": "parallel spins", "energy_meV_per_magnetic_atom": 0}]}, "structure": {"cell": {"a": 4.392, "b": 13.716, "c": 3.299}, "sites": [["Ti", "2a", 0, 0, 0], ["Ti", "4i", 0, 0.34, 0], ["Ti", "4j", 0, 0.1725, 0.5], ["Pt", "2c", 0.5, 0, 0.5]], "relaxed_in": "r²SCAN", "starting_structure": "a calculated one from the Alexandria database"}, "ground_state": {"method": "r²SCAN", "program": "dft", "energy_above_hull_meV_per_atom": 80}, "notes_on_the_results": {"notes": ["By their coarse meshes of k-points, the list's energies can be several meV off.", "Spins are opposed in all of the Ti3–Ti3 pairs at 3.06 Å and in all at 3.30 Å. Only some starts reach its moments, and DFT often gives such a metal moments that the real one lacks, so this one's may not be real.", "This is the lowest state found from 37 collinear starts. The list's distances and energies, per magnetic atom, are from rougher runs with fewer k-points, on one structure close to the final one. With the two compared states relaxed and with the full k-points, this state lies 64 meV per magnetic atom below the state without moments. The list leaves out further states, from +1.0 up. The atoms that count as magnetic here are 2/5 of the Ti."]}}